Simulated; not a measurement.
{"formula": "Ca2La3", "space_group": "R-3m", "property": "Bader charges", "method": {"name": "r²SCAN, with Bader's analysis of the density", "program": "our DFT code", "known_error": "In our tests on over 100 crystals, our DFT code's and VASP's mean charges of an element differed by 0.01 e in the median, and by about 0.3 e at most, in perchlorates, where our DFT code's match a calculation with all the electrons."}, "notes": ["Sites are numbered by element in the order of the structure's list, and are given only where an element's atoms differ by 0.05 e or more.", "A Bader charge is not an oxidation state: in a salt it's usually smaller, and in an alloy it also counts how the atoms share the space.", "Our own script averages the atoms' charges, and gives any maximum of the density on a bond between two like atoms of a non-metal or metalloid to those atoms.", "The remaining notes are on the crystal's structure and ground state.", "r²SCAN can give a metal moments that are too large, or that the real one lacks, and can choose the wrong order."], "caution": "Some of these results are doubtful; see the notes after them.", "values": {"mean_charges_e": null}, "structure": {"cell": {"a": 3.822, "c": 47.728}, "sites": [["Ca", "6c", 0, 0, 0.2015], ["La", "3a", 0, 0, 0], ["La", "6c", 0, 0, 0.3975]], "relaxed_in": "r²SCAN", "starting_structure": "a calculated one from the Alexandria database"}, "ground_state": {"method": "r²SCAN", "program": "our DFT code", "energy_above_hull_meV_per_atom": 19, "magnetic_order": "ferromagnetic", "kind_of_order_is_decided_in_this_method": false}, "notes_on_the_results": {"notes": ["A run for this analysis departs from the ground state's: a moment differs by 0.43 μB. So one of the two isn't converged, or they are in different states. For that reason its figures, which follow, don't count as the crystal's values.", "Bader charges, in e, as each element's mean: Ca +0.68 and La −0.45.", "Where an element's atoms differ, their charges by site are: La1 +0.07 and La2 −0.71.", "The atoms' regions have mean volumes, in Å³, of: Ca 28.9 and La 47.8.", "The remaining notes are on the crystal's structure and ground state.", "The magnetic order is undecided, since the lowest states are too close to rank with confidence.", "The magnetic order is in doubt, since the runs that ranked the orders may have filled the orbitals differently."]}, "run_times": {"this_property": ["Our DFT code, r²SCAN single point with Bader charges, 2 runs (5 atoms, 578 k-points, spin-polarised): 2.8 min each on 4 vCPUs (AMD EPYC)."]}}